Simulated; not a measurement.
{"formula": "Sr2MnO3F", "space_group": "P4/nmm", "property": "band gap and magnetic moments under pressure", "method": {"name": "r²SCAN+U (U = 1.7 eV on Mn), from cells of slightly less and more volume with the shape and atoms relaxed, at 0 K", "program": "dft", "known_error": "In our tests of r²SCAN on nine mostly stiff crystals without moments, the gap's dE/d ln V was on average 1.0 eV from the measured one and its dE/dP 7 meV per GPa, though a soft crystal's error per GPa can be many times that, and those tests say nothing of a magnet's slopes."}, "notes": ["The remaining notes are on the crystal's structure and ground state.", "In our tests on oxides, the gap in r²SCAN with a U missed measured ones by 0.5 eV on average, and was about as often too wide as too narrow.", "r²SCAN+U can choose the wrong magnetic order, or give one to a crystal that really has none."], "values": {"gap_slope_with_pressure_meV_per_GPa": 15.7, "gap_slope_with_log_volume_eV": -1.81, "least_direct_gap_slope_with_log_volume_eV": -1.82, "log_moment_slope_with_log_volume": 0.21, "hydrostatic_bulk_modulus_GPa": 116}, "structure": {"origin_choice": 2, "cell": {"a": 3.779, "c": 13.513}, "sites": [["Sr", "2c", 0.25, 0.25, 0.0989], ["Sr", "2c", 0.25, 0.25, 0.3783], ["Mn", "2c", 0.25, 0.25, 0.7662], ["O", "2c", 0.25, 0.25, 0.9172], ["O", "4f", 0.75, 0.25, 0.2558], ["F", "2c", 0.25, 0.25, 0.5632]], "relaxed_in": "r²SCAN+U (U = 1.7 eV on Mn)", "starting_structure": "a calculated one from the Open Quantum Materials Database"}, "ground_state": {"method": "r²SCAN+U", "program": "dft", "energy_above_hull_meV_per_atom": 27, "band_gap_eV": 1.32, "magnetic_order": "antiferromagnetic", "kind_of_order_is_decided_in_this_method": false}, "notes_on_the_results": {"notes": ["With 2% less and more volume (steps of 0.02 in ln V), and the shape and atoms relaxed, in the same magnetic order, the pressure changes by +2.41 and −2.21 GPa, which is a bulk modulus of 116 GPa. Each 1% of volume changes a by 0.29% and c by 0.42%.", "The r²SCAN+U gap changes by +35 meV when squeezed and by −37 meV when stretched, so dE/d ln V is −1.81 eV and dE/dP is 15.7 meV per GPa.", "The least direct gap changes by +36 meV when squeezed and by −37 meV when stretched, so its dE/d ln V is −1.82 eV and its dE/dP is 15.8 meV per GPa.", "The integral of the spin density's size, which is 0.57 μB per atom, changes by −0.41% when squeezed and by +0.41% when stretched, so d ln m/d ln V is 0.21."]}, "run_times": {"this_property": ["r²SCAN+U relaxation in a fixed cell, 6 runs (28 atoms, 100 k-points, spin-polarised): from 22 s (3 steps) to 41 s (5 steps) on 16 vCPUs, summing to 3.4 min.", "r²SCAN+U single point with band energies, 3 runs (28 atoms, 100 k-points, bands at 24 k-points, spin-polarised): 23 to 24 s each on 16 vCPUs, summing to 70 s.", "Together these used 73 vCPU-minutes."]}}